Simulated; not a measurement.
{"formula": "SrZnSi", "space_group": "P6_3/mmc", "property": "relaxed structure and formation energy", "method": {"name": "r²SCAN", "program": "dft", "known_error": "On alloys and other crystals with few anions or none in our tests, it missed measured formation enthalpies by 0.05 eV per atom and volumes by 1.5% on average. Its competing phases and elements may have used any of our builds. Put on one zero, their energies agreed within 0.13 meV per atom in nine of ten, but about one magnetic run in fifty ended in another state."}, "notes": ["A learned potential took the relaxation's first steps, and DFT finished it. No distortion of lower symmetry was looked for, except any that an order of spins or orbitals brings, so the crystal may be unstable against one.", "The hull is built from a list of measured and predicted phases of these elements, in the same method. Most of those were relaxed by a learned potential and then loosely by DFT, which in a few left the potential's cell as it was.", "The states at the Fermi level are averaged over about 0.1 eV.", "A label such as Sr1 counts that element's sites, in the structure's order.", "A crystal with this formula and space group has been made, but this one began from another, predicted structure, and needn't have the same arrangement of atoms.", "The formation energy is relative to fcc Sr (ferromagnetic in r²SCAN, unlike the real metal; the moments lower that metal by about 8 meV per Sr atom), hcp Zn and diamond Si."], "values": {"formation_energy_eV_per_atom": -0.506, "energy_above_hull_meV_per_atom": 13, "cohesive_energy_eV_per_atom": 3.15, "band_gap_eV": 0.0, "states_at_fermi_level_per_eV_per_atom": 0.26, "unenhanced_sommerfeld_coefficient_mJ_per_K2_per_mol_of_atoms": 0.62, "density_g_per_cm3": 4.19, "volume_Å3_per_atom": 23.9, "magnetic_order": "none", "dimensions_of_bonding": 3, "is_polar": false, "nearest_neighbours_Å": {"Zn–Si": 2.45, "Sr–Si": 3.35, "Sr–Zn": 3.36}, "neighbours": {"Sr1": "6 Si at 3.35 Å and 6 Zn at 3.36 Å", "Sr2": "6 Zn at 3.36 Å and 6 Si at 3.37 Å", "Zn": "3 Si at 2.45 Å and 6 Sr at 3.36 Å", "Si": "3 Zn at 2.45 Å and 6 Sr (3 at 3.35 and 3 at 3.37 Å)"}, "lowest_mixture_of_other_formulas": [{"formula": "Sr3Zn2Si4", "space_group": "C2/m", "share_of_atoms": 0.5, "formation_energy_eV_per_atom": -0.518, "structure_is_from": "Alexandria"}, {"formula": "Sr3Zn4Si2", "space_group": "C2/m", "share_of_atoms": 0.5, "formation_energy_eV_per_atom": -0.403, "structure_is_from": "Alexandria"}], "energy_above_that_mixture_meV_per_atom": -46}, "measured": ["Measured on SrZnSi (Ni2In type, P63/mmc): density 4.13 g/cm³ (direct density measurement)."], "structure": {"cell": {"a": 4.248, "c": 18.353}, "sites": [["Sr", "2a", 0, 0, 0], ["Sr", "2b", 0, 0, 0.25], ["Zn", "4f", "1/3", "2/3", 0.125], ["Si", "4f", "1/3", "2/3", 0.6241]], "relaxed_in": "r²SCAN", "before_relaxation": {"source": "a calculated one from the Alexandria database", "space_group": "P6_3/mmc", "cell": {"a": 4.272, "c": 18.442}, "sites": [["Sr", "2a", 0, 0, 0], ["Sr", "2b", 0, 0, 0.25], ["Zn", "4f", "1/3", "2/3", 0.1253], ["Si", "4f", "1/3", "2/3", 0.6238]]}}, "notes_on_the_results": {"notes": ["The crystal lies 13 meV per atom above another structure of this formula, one from the Materials Project in space group P6_3/mmc too but with its atoms arranged differently. That structure has a formation energy of −0.519 eV per atom and 23.8 Å³ per atom, and is listed with 6 atoms in its primitive cell. On its own mesh of k-points, that structure's gap is zero in r²SCAN.", "No lower state came from starting with parallel spins.", "Its electrons could fill whole bands, but these overlap the next by at least 0.88 eV."]}, "run_times": {"relaxation_and_ground_state": ["The learned potential PET-MAD, first guess at the structure, which DFT may not use (12 atoms): 13 s on 4 vCPUs (Intel Xeon).", "r²SCAN single point, 5 runs (12 atoms): from 11 s (162 k-points, light settings) to 21 s (162 k-points, spin-polarised, light settings) on 4 vCPUs (AMD EPYC), summing to 85 s.", "r²SCAN relaxation, 2 runs (12 atoms): 7 s (432 k-points, 3 steps) and 10 s (162 k-points, 4 steps) on 16 vCPUs (AMD EPYC).", "r²SCAN single point with band energies (12 atoms, 243 k-points, bands at 96 k-points): 8 s on 16 vCPUs (AMD EPYC).", "Together these used 13 vCPU-minutes."]}}